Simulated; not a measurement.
{"formula": "NbRuPdPt", "space_group": "Pmmm", "property": "optical response and colour of a metal", "method": {"name": "r²SCAN", "program": "dft", "known_error": "In our tests on 21 metals, its reflectance near 633 nm missed the measured one by 4 percentage points in the median, but by 19 to 28 in copper, TiN and AuAl₂, and in an earlier test by 38 in VN."}, "notes": ["The spectrum is that of independent particles, without local fields or spin–orbit coupling. The free electrons' damping isn't calculated, but taken as 0.1 eV. The transitions between bands are smeared by 0.1 eV, and their lifetimes, which would smooth peaks and dips, are left out.", "A reflectance is a flat surface's at normal incidence, and the colour is that of its mirror reflection in daylight. They and ε are means over polarisations. The film is free-standing and has that mean ε, and the sunlight is AM1.5G. The sphere is far smaller than the wavelength, and a value for a range is a mean over photon energy. The dip is the lowest clear local minimum from 390 to 750 nm, and its place is only rough.", "The lowest plasmon is taken as the first energy at which ε₁ rises through zero with an ε₂ under 2, or under 5 if that zero is sharp. The strongest peak of energy loss can lie far higher. Over 8 eV ε₁ often grazes zero, so the plasmon can be many eV wide, and another zero could have counted. Its energy hasn't been tested against measurement."], "values": {"unscreened_plasma_energy_of_free_electrons_eV": 4.7, "least_unscreened_plasma_energy_over_polarisations_eV": 4.12, "polarisation_of_plasmon_and_onset": "along c", "lowest_plasmon_eV": 9.17, "interband_onset_eV": null, "reflectance_percent": {"450 nm": 63, "550 nm": 66, "633 nm": 65, "650 nm": 65}, "permittivity_at_633_nm": {"ε1": 1.3, "ε2": 44}, "dip_in_reflectance": {"wavelength_nm": 480, "reflectance_percent": 61}, "interband_ε2": {"0.5 eV": 33, "0.75 eV": 39, "1 eV": 44, "1.25 eV": 47, "1.5 eV": 56, "2 eV": 44, "3 eV": 28, "5 eV": 8.3}, "colour_CIELAB": {"L*": 84, "a*": 0, "b*": 2, "C*": 2}, "sunlight_absorbed_by_an_opaque_piece_percent": 35, "daylight_through_a_10_nm_film_percent": 9, "width_of_hyperbolic_range_eV": 0.0, "absorption_of_a_small_sphere_in_water_um2_per_um3": {"400 to 700 nm": 7.7, "700 to 1350 nm": 2.4}, "mean_interband_ε2_from_800_to_2500_nm": 45}, "structure": {"cell": {"a": 3.832, "b": 3.878, "c": 4.049}, "sites": [["Nb", "1a", 0, 0, 0], ["Ru", "1f", 0.5, 0.5, 0], ["Pd", "1g", 0, 0.5, 0.5], ["Pt", "1d", 0.5, 0, 0.5]], "relaxed_in": "r²SCAN", "starting_structure": "a calculated one from the Alexandria database"}, "ground_state": {"method": "r²SCAN", "program": "dft", "energy_above_hull_meV_per_atom": 59, "magnetic_order": "none"}, "notes_on_the_results": {"notes": ["The free electrons' plasma energy is 4.70 eV (4.1 along a, 4.1 along b and 5.7 along c). The plasmon is given for light polarised along c, where the crystal conducts best. That polarisation's ε₁ first rises through zero at 1.13 eV, but with an ε₂ of 42 that is too damped to count as a plasmon. The lowest zero that is sharp, or has little loss, is the plasmon at 9.17 eV.", "Up to 8 eV, the mean ε₂ of the transitions between bands has a local peak of 57 at 1.5 eV. For light polarised along c, the ε₂ of the transitions between bands is already over 1 at 0.3 eV, the lowest energy that is looked at, so no onset is given. A clear window, in which it stays under 1 just above the plasmon, is looked for only where the plasmon lies under 5 eV.", "At 633 nm, by axis, ε is −1.5 + 48i along a, 4.9 + 54i along b and 0.60 + 30i along c. Depending on the polarisation, it reflects 67% along a, 67% along b and 60% along c, a contrast of 8 points by the unrounded values.", "The absorption of a small sphere of it in water has no strong, clear peak between 0.5 and 5 eV, but rises to 51 μm² per μm³ by 5 eV. The sphere's plasmon needs ε₁ near −3.5 and a small ε₂.", "From 0.49 eV to 1.13 eV, ε₁ is negative for one polarisation and positive for another, and that is the widest of several such stretches. But to count as hyperbolic it has to be larger in size than ε₂ in both, and no such range is 0.05 eV wide. Within that stretch it comes nearest at 0.63 eV, where ε is 27 + 41i along a, 21 + 39i along b and −34 + 52i along c."]}, "run_times": {"this_property": ["r²SCAN single point with independent-particle optics (4 atoms, 972 k-points, 486-point k-mesh for the optics, 73 bands, k·p interpolation between the k-points): 51 s on 4 vCPUs (AMD EPYC)."]}}